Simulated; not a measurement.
{"formula": "Dy2S3", "space_group": "Pnma", "property": "relaxed structure and ground state", "method": {"name": "rev-vdW-DF2", "program": "VASP 6.6.1", "in_general": "The crystal is relaxed with density functional theory in VASP, a plane-wave PAW code, using rev-vdW-DF2, a nonlocal van der Waals functional, with spin. DFT starts from a learned potential's guess (PET-MAD or PET-OMat) where that lies near the starting structure, and from the starting structure too where the guess goes far. A few collinear magnetic orders are tried wherever a moment survives, and the relaxation keeps the starting symmetry unless such an order lowers it. All this is at 0 K, for perfectly ordered crystals, without zero-point energy, spin–orbit coupling or a Hubbard U. VASP gives the energies, forces and stresses, and our own optimiser moves the atoms and the cell, with the stress corrected for the finite cutoff.", "caveats": ["Holding 4f in the core can leave false steps in formation energy against La and Lu, which keep it in the valence. We haven't measured them in rev-vdW-DF2. A frozen 4f shell overstates the lanthanides' contraction. In our r²SCAN tests against measured cells, insulators' volumes were typically 2% too large with Pr or Nd and 1 to 2% too small with Dy to Tm, against 0.5% too large with Y, La or Lu.", "Our PAW files hold the 4f electrons of Dy in the core, as those of a trivalent ion, so its 4f moments and levels are left out unless a method treats that shell by name."]}, "notes": ["Dy is calculated as trivalent, with its 4f electrons held in the core, so their moment and levels are left out.", "Holding 4f in the core can leave false steps in formation energy against La and Lu, which keep it in the valence. We haven't measured them in rev-vdW-DF2. A frozen 4f shell overstates the lanthanides' contraction. In our r²SCAN tests against measured cells, insulators' volumes were typically 2% too large with Pr or Nd and 1 to 2% too small with Dy to Tm, against 0.5% too large with Y, La or Lu."], "values": {"volume_Å3_per_atom": 21.13, "density_g_per_cm3": 6.62, "formation_energy_eV_per_atom": -2.215, "band_gap_eV": 0.66, "least_direct_gap_eV": 0.68, "magnetic_order_without_4f_moments": "none"}, "structure": {"cell": {"a": 7.248, "b": 3.864, "c": 15.088}, "sites": [["Dy", "4c", 0.1401, 0.25, 0.2042], ["Dy", "4c", 0.2667, 0.25, 0.9571], ["S", "4c", 0.0076, 0.25, 0.3915], ["S", "4c", 0.1499, 0.25, 0.7816], ["S", "4c", 0.3766, 0.25, 0.5673]], "relaxed_in": "rev-vdW-DF2", "starting_structure": "a measured one from the Crystallography Open Database", "before_relaxation": {"space_group": "Pnma", "cell": {"a": 7.284, "b": 3.881, "c": 15.143}, "sites": [["Dy", "4c", 0.1406, 0.25, 0.2043], ["Dy", "4c", 0.2669, 0.25, 0.9571], ["S", "4c", 0.0093, 0.25, 0.3921], ["S", "4c", 0.1499, 0.25, 0.7816], ["S", "4c", 0.3754, 0.25, 0.567]]}}, "measured": ["Measured at an unlisted temperature: a = 7.284 Å, b = 3.881 Å and c = 15.143 Å (Meetsma et al., Acta Crystallographica C, 1991; COD 2000171). The relaxed volume is 1.3% smaller. In the measured cell, the relaxed fractional coordinates put every atom within 0.02 Å of its measured place."], "notes_on_the_results": {"notes": ["Relaxed Dy₂S₃: space group Pnma, 20 atoms in the primitive cell, 21.13 Å³ per atom, 6.62 g/cm³", "Neighbours: Dy1 has 8 S at 2.72 to 3.03 Å. Dy2 has 7 S at 2.72 to 2.88 Å. S1 has 5 Dy at 2.72 to 3.03 Å. S2 has 5 Dy (2 at 2.72, 1 at 2.78 and 2 at 2.86 Å). S3 has 5 Dy (2 at 2.75, 2 at 2.83 and 1 at 2.85 Å). The shortest Dy–Dy distance is 3.84 Å.", "Formation energy: −2.215 eV per atom, from hcp Dy (space group P6_3/mmc) and orthorhombic S₈ (space group Fddd).", "Magnetism: no moments survive from a start with parallel spins. Dy's 4f moment is left out, since its 4f electrons are held in the core.", "Band gap (rev-vdW-DF2): 0.66 eV, indirect, from a point near k = (0.42, 0, 0) to Γ. The least direct gap is 0.68 eV, at Γ. Here k is in the reciprocal axes of the conventional cell."]}, "run_times": {"this_calculation": ["The learned potential PET-OMat, first guess at the structure, which DFT may not use (20 atoms): 9 s on 4 vCPUs (Intel Xeon).", "VASP, rev-vdW-DF2 single point, 3 runs (20 atoms): from 40 s (12 k-points, spin-polarised, light settings) to 87 s (64 k-points) on 32 vCPUs (AMD EPYC), summing to 3.1 min.", "The learned potential PET-OMat, finite-difference Hessian to precondition DFT's relaxation (20 atoms): 13 s on 4 vCPUs (AMD EPYC).", "VASP, rev-vdW-DF2 relaxation (20 atoms, 24 k-points, 3 steps): 2.4 min on 32 vCPUs (AMD EPYC).", "VASP, rev-vdW-DF2 single point with band energies (20 atoms, 48 k-points, bands at 101 k-points): 2.9 min on 32 vCPUs (AMD EPYC).", "Together these used 4.5 vCPU-hours."]}}